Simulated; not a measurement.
{"fragment": "CHC", "formula": "C2H", "face": "C54-TiSi₂(131)", "about": "Part of a network of reactions for the thermal atomic layer deposition of TiSi2 on itself. The slab was cut from the crystal at rev-vdW-DF2's lattice (a = 4.805, b = 8.267, c = 8.541 Å), and is 7.5 Å thick, with its lowest 50% of atoms held and Si and Ti outermost. In rev-vdW-DF2 its surface energy is 10% above that of the lowest face that was tried, (111), at chemical potentials midway between those of the film's equilibria with its two neighbouring solids. In rev-vdW-DF2's tests of this slab with Cl, CO and an adatom, a finer k-mesh than the energies' moved an energy of adsorption by up to 0.01 eV (0.8%), a wider cell (where the site was the same) by 0.008 eV (0.5%), and more held layers by 0.01 eV (0.7%), where the percentages are of those energies' mean size. By rev-vdW-DF2's static energies this ending would take up more Si even at the film's Si-poor limit, so a lone fragment here binds to a face that would probably be partly covered. The film is taken to be this form of the crystal, though it may grow in another, or be amorphous.", "method": "Plane-wave PAW DFT. rev-vdW-DF2 made the structures and vibrations, from starts that learned potentials proposed, and r²SCAN+rVV10, optB88-vdW and RPBE are single points on those structures. optB88-vdW is close kin to rev-vdW-DF2, so their agreement shows little, and RPBE has no dispersion, so it binds large fragments too weakly. A star marks what is adsorbed. Each fragment is alone in its cell on a clean face, where a film that grows is crowded and rough. Energies are electronic, with no zero-point energy unless they say so. The slab is Ti24Si48, with its lowest 36 atoms held, in a cell of 1.11 nm² by 22.5 Å, with a dipole correction. Its k-mesh is 2×2 shifted for structures and 3×3 shifted for energies, which are extrapolated from a Gaussian smearing of 0.2 eV. Each energy had a search for lower electronic states. rev-vdW-DF2's also tested for a magnet, and the other methods have spin only where it found one. Free molecules and solids were relaxed in rev-vdW-DF2 too, in cells and meshes of their own, and each method has one cutoff for them and the slab. Atoms count as bonded within 1.22 times the sum of their covalent radii plus 0.1 Å, and hollows of different stacking aren't told apart. Wavenumbers are with the slab held still, so by the reduced mass the stretch of a bond to one of its atoms is too low, by up to about half where that atom is much the lighter.", "search": "The learned potential PET-MAD relaxed 40 starts, which were made by docking it at random sites. It then tried 16 changes to the lowest. Another learned potential relaxed 96 more starts. DFT relaxed 5 of the proposed structures.", "known_errors": ["Against 9 binding energies of H, O and small molecules on Ru, Rh and Ir, derived from measurements, the mean absolute error was 0.33 eV (29% of the mean size) in rev-vdW-DF2, 0.49 (43%) in r²SCAN+rVV10, 0.33 (29%) in optB88-vdW and 0.29 (25%) in RPBE. In rev-vdW-DF2, all of them were too strong. RPBE's error is mostly that of NH₃ and two alkanes, which it binds too weakly or not at all. In rev-vdW-DF2, 7 differences between them of over 0.2 eV (0.61 on average) were 25% off, and 100% had the right sign. So rev-vdW-DF2 missed our pass mark (0.2 eV and 25%, with differences under 50% off and 85% right in sign). Trends between faces are barely tested. No measured case had a halogen, a precursor or a large ligand, or was on Mo or a compound.", "A random 75 early fragments were searched again, about three times as hard and from another seed. In rev-vdW-DF2 that found a state over 0.1 eV lower (3% of a mean formation energy) in 6 of them, by at most 0.8 eV. The larger ones among them had had about 50 to 65 starts on PET-MAD, where later ones have 112."], "formation_energy_eV": {"reaction": "2 CH4(g) → CHC* + 3.5 H2(g)", "rev-vdW-DF2": 2.43, "r²SCAN+rVV10": 2.72, "optB88-vdW": 2.45, "RPBE": 3.16, "range": "0.73 eV, 27% of their mean size (0.29 eV without RPBE)", "signs": "agree"}, "in_rev-vdW-DF2": {"bonded": "C to 2 Si and 1 Ti; C to 1 Si and 1 Ti", "bonds_to_the_slab_Å": {"C1–Ti(s)": [1.98], "C1–Si(s)": [2.06, 2.07], "C2–Si(s)": [1.88], "C2–Ti(s)": [2.39]}, "own_bonds_Å": {"C1–C2": 1.44, "C2–H3": 1.11}, "bader_charge_e": -2.16, "bader_charges_e": {"C1": -1.24, "C2": -0.96, "H3": 0.04}, "work_function_eV": {"clean": 4.38, "with_it": 4.44}, "d_band_centre_of_the_bonded_atoms_when_clean_eV": 0.95, "largest_move_of_a_slab_atom_Å": 0.16, "wavenumbers_cm-1": "216 333 408 421 504 585 1030 1137 2862", "poses_and_their_eV_above_it_on_the_structures_mesh": [["C to 2 Si and 1 Ti; C to 1 Si and 1 Ti", 0.0], ["C to 1 Si and 2 Ti (×2)", 0.02], ["C to 1 Si and 2 Ti; C to 1 Si and 1 Ti", 0.37], ["C to 2 Si and 2 Ti; C to 1 Si and 2 Ti", 0.51]], "structure_Å": "C1 0.00 0.00 0.68; C2 0.77 1.17 0.99; H3 1.32 1.22 1.95; Si(s) 1.44 -0.56 -0.68; Si(s) -1.47 0.65 -0.63; Ti(s) -0.74 -1.68 -0.05; Si(s) 0.27 2.68 -0.02; Ti(s) 2.87 1.48 -0.10"}, "run_times": ["a search for a fragment's poses with the learned potential PET-MAD (75 atoms): 170 s on 16 vCPUs (AMD EPYC).", "relaxations with a learned potential, and not DFT (75 atoms): 13 s on one shared H100.", "rev-vdW-DF2 relaxation of a slab, 6 runs (72 to 75 atoms): 31 to 114 s each on 16 vCPUs (AMD EPYC, Intel Xeon).", "rev-vdW-DF2 single point on a slab, with a search for lower electronic states, 4 runs (72 to 75 atoms): 17 to 248 s each on 16 vCPUs (AMD EPYC, Intel Xeon).", "r²SCAN+rVV10 single point on a slab, with a search for lower electronic states, 2 runs (72 to 75 atoms): 73 to 97 s each on 16 vCPUs (AMD EPYC).", "optB88-vdW single point on a slab, with a search for lower electronic states, 2 runs (72 to 75 atoms): 41 to 42 s each on 16 vCPUs (AMD EPYC, Intel Xeon).", "RPBE single point on a slab, with a search for lower electronic states, 2 runs (72 to 75 atoms): 38 to 41 s each on 16 vCPUs (AMD EPYC, Intel Xeon).", "rev-vdW-DF2 force constants of an adsorbate by finite differences in the DFT code (75 atoms): 440 s on 16 vCPUs (Intel Xeon)."]}